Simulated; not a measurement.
{"formula": "Li2InSbBr6", "space_group": "R-3", "property": "effective masses", "method": {"name": "r²SCAN+rVV10 without spin–orbit coupling or phonons, as the bare bands' conductivity masses, averaged over each edge's carriers at 300 K", "program": "The DFT code and BoltzTraP2 26.3.1", "known_error": "In our tests against HSE06 with spin–orbit coupling, r²SCAN's mean masses were 8% off for the electrons of 12 semiconductors and 13% off for the holes of nine, which were mostly too light."}, "notes": ["A carrier's mass is the harmonic mean over directions.", "The distance to the next band is the least at one k-point, among the states within 0.1 eV of the edge.", "Spin–orbit coupling on its heavy atoms can change the masses markedly.", "Coordinates of k are in the reciprocal axes of the conventional cell.", "The remaining notes are on the crystal's structure and ground state.", "The gap of a halide in r²SCAN+rVV10 is typically 25 to 35% too narrow, by our tests.", "With spin–orbit coupling a gap in r²SCAN+rVV10 is usually too narrow, so it needn't be nearer the real one than the gap without."], "caution": "Some of these results are doubtful; see the notes after them.", "values": {"electron_mass_mₑ": 0.74, "electron_masses_by_direction_mₑ": {"in the ab plane": 0.8, "along c": 0.64}, "electron_density_of_states_mass_mₑ": 1.6, "effective_density_of_conduction_states_at_300_K_per_cm3": 5e+19, "conduction_bottom_at": "zone-boundary point k = (0, 0.5, 1)", "distance_to_the_next_conduction_band_eV": 0.27, "hole_mass_mₑ": 0.45, "hole_masses_by_direction_mₑ": {"in the ab plane": 0.46, "along c": 0.43}, "hole_density_of_states_mass_mₑ": 0.43, "effective_density_of_valence_states_at_300_K_per_cm3": 7.1e+18, "valence_top_at": "Γ", "distance_to_the_next_valence_band_eV": 1.68}, "structure": {"cell": {"a": 6.868, "c": 23.082}, "sites": [["Li", "6c", 0, 0, 0.169], ["In", "3a", 0, 0, 0], ["Sb", "3b", 0, 0, 0.5], ["Br", "18f", -0.0048, 0.3369, 0.5679]], "relaxed_in": "r²SCAN+rVV10", "starting_structure": "a calculated one from the Alexandria database"}, "ground_state": {"method": "r²SCAN+rVV10", "program": "dft", "energy_above_hull_meV_per_atom": 110, "magnetic_order": "none"}, "notes_on_the_results": {"notes": ["With spin–orbit coupling the conduction bottom is at Γ, so the electrons' masses may differ from these."]}, "run_times": {"this_property": ["r²SCAN+rVV10 single point with band energies, 2 runs (10 atoms, 32 k-points): 13 s (bands at 14 k-points) and 14 s (bands at 35 k-points) on 4 vCPUs (Intel Xeon).", "r²SCAN+rVV10 single point with band energies, 4 runs (10 atoms, 32 k-points): from 9 s (bands at 265 k-points) to 17 s (bands at 320 k-points) on 16 vCPUs (Intel Xeon), summing to 51 s.", "BoltzTraP2, band interpolation and Boltzmann transport (10 atoms, 4 bands, 545 irreducible k-points): 21 s on 4 vCPUs (AMD EPYC).", "Together these used 17 vCPU-minutes."]}}